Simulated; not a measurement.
{"formula": "InGa7Sb8", "space_group": "F-43m", "property": "surface energy and band edges", "of": {"face": "(3 1 1)", "terminations": ["half a plane of Sb, with InGa3 at 0.46 Å beneath it as cut", "half a plane of Sb, with 4 Ga at 1.38 Å beneath it as cut"]}, "method": {"name": "r²SCAN+rVV10 on a slab", "program": "dft"}, "notes": ["The cut leaves half of one plane on each side, and a face that ends in a whole plane can have very different values.", "The cut breaks 7.9 Ga–Sb (2.64 to 2.67 Å) and 1.6 In–Sb (2.76 Å) bonds per nm², for the two new faces together.", "The slab's two sides differ, so its energy and stress are their means, and any pair of numbers is in the order of the terminations.", "The slab is bare and stoichiometric. A learned potential (PET-OMat) chose its cut.", "The values leave out spin–orbit coupling.", "The remaining notes are on the crystal's structure and ground state.", "With spin–orbit coupling a gap in r²SCAN+rVV10 is usually too narrow, so it needn't be nearer the real one than the gap without."], "caution": "Some of these results are doubtful; see the notes after them.", "structure": {"cell": {"a": 12.317}, "sites": [["In", "4a", 0, 0, 0], ["Ga", "4b", 0.5, 0.5, 0.5], ["Ga", "24g", 0.0002, 0.25, 0.25], ["Sb", "16e", 0.375, 0.375, 0.375], ["Sb", "16e", 0.8707, 0.8707, 0.8707]], "relaxed_in": "r²SCAN+rVV10", "starting_structure": "an ordered model of a disordered alloy, made by putting other elements into a structure from the Materials Project or the Crystallography Open Database and relaxing it with the learned potential PET-OMat", "slab": {"atoms": 80, "thickness_A": 18.6, "surface_cell": {"a": 8.71, "b": 15.09, "gamma": 106.8}}}, "values": {"mean_surface_energy_J_per_m2": null, "ionisation_energy_eV": null, "electron_affinity_eV": null}, "ground_state": {"method": "r²SCAN+rVV10", "program": "dft", "energy_above_hull_meV_per_atom": 10, "magnetic_order": "none"}, "notes_on_the_results": {"notes": ["As cut, the slab seems to have an electric field inside, from a polar cut or from charge that passes between its sides, and it wasn't relaxed. Another termination of this face needn't have one. Such a field tilts a slab's levels, and makes its energy depend on its thickness. So its figures are unreliable, and none is given as a value.", "The remaining notes are on the crystal's structure and ground state.", "In r²SCAN+rVV10, a gap as narrow as this crystal's is often half the real one, or less."], "on_the_method": {"known_error": "None applies, since it gives no value."}}, "run_times": {"this_property": ["The learned potential PET-OMat, first guess at the structure, which DFT may not use (16 atoms): 8 s on 4 vCPUs (AMD EPYC).", "The learned potential PET-OMat, screening and relaxations of candidate slabs, 4 runs (at most 128 atoms): from 40 s (1 face) to 3.6 min (7 faces) on 16 vCPUs, summing to 7.2 min.", "r²SCAN+rVV10 single point, 14 runs: from 18 s (32 atoms, 16 k-points, cell with vacuum) to 6.4 min (80 atoms, 28 k-points, cell with vacuum) on 16 vCPUs (AMD EPYC), summing to 27 min.", "r²SCAN+rVV10 single point, 5 runs: from 31 s (32 atoms, 4 k-points, cell with vacuum) to 57 s (16 atoms, 80 k-points) on 4 vCPUs (AMD EPYC), summing to 3.6 min.", "r²SCAN+rVV10 relaxation in a fixed cell, 4 runs (cell with vacuum): from 23 s (48 atoms, 9 k-points, 5 steps) to 2.2 min (80 atoms, 6 k-points, 6 steps) on 16 vCPUs (AMD EPYC), summing to 3.9 min.", "r²SCAN+rVV10 single point with band energies, 2 runs (cell with vacuum): 39 s (48 atoms, 16 k-points, bands at 11 k-points) and 3.8 min (80 atoms, 12 k-points, bands at 14 k-points) on 16 vCPUs (AMD EPYC).", "r²SCAN+rVV10 single point with band energies, 2 runs (16 atoms, bands at 1 k-point): 11 s (3×3×3 k-mesh) and 15 s (4×4×4 k-mesh) on 4 vCPUs (AMD EPYC).", "HSE06 single point (16 atoms, 3×3×3 k-mesh): 22 s on 16 vCPUs (AMD EPYC).", "HSE06 single point with band energies (16 atoms, 3×3×3 k-mesh, bands at 2 k-points): 44 s on 16 vCPUs (AMD EPYC).", "HSE06 single point (48 atoms, 4 k-points, cell with vacuum): 22 min on 32 vCPUs (AMD EPYC).", "HSE06 single point (32 atoms, 4 k-points, cell with vacuum): 12 min on 16 vCPUs (AMD EPYC).", "Together these used 27 vCPU-hours.", "These runs were for 5 cuts of its faces together."]}}